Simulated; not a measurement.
{"formula": "Ti2I3Cl3", "space_group": "Amm2", "property": "magnetic ground state among collinear orders", "method": {"name": "r²SCAN+U+rVV10 (U = 1.4 eV on Ti)", "program": "dft", "known_error": "On oxides and halides with a U in our tests, it told rightly whether a magnet has a net moment or is an antiferromagnet in 158 of 184, missed measured ordered moments by 0.3 μB on average, and gave an order to 10 of 11 that really have none. Its competing phases and elements may have used any of our builds. Put on one zero, their energies agreed within 0.13 meV per atom in nine of ten, but about one magnetic run in fifty ended in another state."}, "notes": ["The moments are spins alone, and a site's is that within a sphere whose radius is about 0.4 of its atom's shortest bond.", "The values with spin–orbit coupling rest on a further run, with no atom moved and the spins started along c. All the others leave it out.", "In our tests on five chlorides and bromides, the gap in r²SCAN with a U was up to 1.5 eV too narrow.", "A U can give moments to a compound with one d electron that really has none, as it does the metal SrVO₃, and VO₂, whose ions really pair."], "caution": "Some of these results are doubtful; see the notes after them.", "structure": {"cell": {"a": 6.215, "b": 11.809, "c": 6.922}, "sites": [["Ti", "4c", 0.2462, 0, 0], ["I", "2a", 0, 0, 0.3381], ["I", "4e", 0.5, 0.171, 0.1588], ["Cl", "2b", 0.5, 0, 0.7264], ["Cl", "4d", 0, 0.1388, 0.8571]], "relaxed_in": "r²SCAN+U+rVV10 (U = 1.4 eV on Ti)", "starting_structure": "a calculated one from the Open Quantum Materials Database"}, "values": {"magnetic_order": "antiferromagnetic", "kind_of_order_is_decided_in_this_method": true, "net_moment_μB_per_formula_unit": 0.0, "site_moments_μB": {"Ti": [0.78, -0.78]}, "with_spin_orbit": {"sizes_of_spin_moments_μB": {"Ti": 0.79}}, "without_it_on_the_same_k_points": {"sizes_of_spin_moments_μB": {"Ti": 0.78}}, "list_of_orders": [{"order": "spins opposed in all of the Ti–Ti pairs at 3.06 Å, all at 3.16 Å and half at 6.84 Å", "energy_meV_per_magnetic_atom": -251}, {"order": "the ground state's order (spins opposed in all of the Ti–Ti pairs at 3.06 Å, all at 3.16 Å and all at 6.84 Å)", "energy_meV_per_magnetic_atom": -251}, {"order": "spins opposed in all of the Ti–Ti pairs at 3.06 Å, all at 3.16 Å and none at 6.84 Å", "energy_meV_per_magnetic_atom": -250}, {"order": "spins opposed in all of the Ti–Ti pairs at 3.06 Å, none at 3.16 Å and all at 6.84 Å", "energy_meV_per_magnetic_atom": -198}, {"order": "parallel spins", "energy_meV_per_magnetic_atom": 0}]}, "ground_state": {"method": "r²SCAN+U+rVV10", "program": "dft", "energy_above_hull_meV_per_atom": 49}, "notes_on_the_results": {"notes": ["By their coarse meshes of k-points, the list's energies can be several meV off.", "Spins are opposed in all of the Ti–Ti pairs at 3.06 Å and in all at 3.16 Å. The spins form alternating (110) layers, 2.8 Å apart.", "This is the lowest state found from 23 collinear starts. The list's distances and energies, per Ti, are from rougher runs with fewer k-points, on one structure close to the final one. With the two compared states relaxed and with the full k-points, this state lies 55 meV per Ti below parallel spins. The list leaves out further states, from −189 up. In the list, the state at 0 is a metal.", "Parallel spins gain 211 meV per Ti over the state without moments, to which they first led, when they are relaxed from the opposed order's symmetrised structure and larger moments. That shifts atoms by up to 0.13 Å, and the gain includes any tilts or other moves that come with it. The comparison of the orders is with that state.", "The electrons with a U may settle in several states, and this is the lowest that a search found in this cell. A run that starts from free atoms' orbitals, with high parallel spins, ends instead in a metal. That lies 19 meV per atom above the lowest state that a search of the orbitals finds, with both on a starting guess that a learned potential had relaxed and DFT hadn't."]}}